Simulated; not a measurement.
{"formula": "CeAg2Se3", "space_group": "P2_1/m", "property": "Bader charges", "method": {"name": "r²SCAN+rVV10, with Bader's analysis of the density", "program": "our DFT code", "known_error": "In our tests on over 100 crystals, our DFT code's and VASP's mean charges of an element differed by 0.01 e in the median, and by about 0.3 e at most, in perchlorates, where our DFT code's match a calculation with all the electrons."}, "notes": ["Sites are numbered by element in the order of the structure's list, and are given only where an element's atoms differ by 0.05 e or more.", "A Bader charge is not an oxidation state: in a salt it's usually smaller, and in an alloy it also counts how the atoms share the space.", "Our own script averages the atoms' charges, and gives any maximum of the density on a bond between two like atoms of a non-metal or metalloid to those atoms.", "The remaining notes are on the crystal's structure and ground state.", "r²SCAN leaves the 4f electron of trivalent Ce at the Fermi level, which can make an insulator a metal. A partly filled 4f shell has several states in r²SCAN, and a calculation can end in one that is up to 0.1 eV per atom above the lowest.", "r²SCAN+rVV10 puts Cu's and Ag's filled d levels too high, so such a compound's gap is typically 0.6 to 1.1 eV too narrow, and can close."], "caution": "The crystal's structure or ground state is in some doubt; see the notes after the results.", "values": {"mean_charges_e": {"Ag": 0.34, "Ce": 1.81, "Se": -0.83}, "charges_of_unlike_sites_e": {"Ag1": 0.3, "Ag2": 0.39, "Se1": -0.73, "Se2": -0.81, "Se3": -0.95}, "mean_basin_volumes_Å3": {"Ag": 20.0, "Ce": 19.5, "Se": 28.0}}, "structure": {"cell": {"a": 6.756, "b": 4.262, "c": 11.491, "beta": 119.76}, "sites": [["Ag", "2e", 0.0689, 0.25, 0.4352], ["Ag", "2e", 0.4901, 0.25, 0.1541], ["Ce", "2e", 0.9266, 0.25, 0.8117], ["Se", "2e", 0.2067, 0.25, 0.6957], ["Se", "2e", 0.3559, 0.25, 0.3425], ["Se", "2e", 0.7722, 0.25, 0.0109]], "relaxed_in": "r²SCAN+rVV10", "starting_structure": "a calculated one from the Alexandria database"}, "ground_state": {"method": "r²SCAN+rVV10", "program": "our DFT code", "energy_above_hull_meV_per_atom": 69, "magnetic_order": "none"}, "notes_on_the_results": {"notes": ["The remaining notes are on the crystal's structure and ground state.", "The crystal's relaxation moved far from the starting structure.", "Its Ce comes out tetravalent, with no moment, which is doubtful in a compound without N, O, F or Cl: in our tests Ce was trivalent in all 30 such compounds that had a gap and a measured structure, though most of their formulas ask for that. So the real crystal, if it exists, may have moments on Ce, and then a narrower gap or none, whatever the method's usual error."]}, "run_times": {"this_property": ["Our DFT code, r²SCAN+rVV10 single point with Bader charges (12 atoms, 144 k-points): 24 s on 16 vCPUs (Intel Xeon)."]}}